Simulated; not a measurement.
{"material": "amorphous Al₂Si₂O₇ on 4H-SiC", "family": "amorphous insulators on GaN and silicon carbide", "design": {"channel": "4H-SiC", "host": "Al", "guest": "Si", "share": 0.5, "nitrogen": 0}, "what": "one periodic stack of amorphous Al₂Si₂O₇ and 4H-SiC(0001), with two interfaces", "formula": "Al20C120H24O82Si140", "method": "Quenched from the melt with the learned potential PET-MAD, and partly relaxed in r²SCAN with the channel's inner planes held. The barriers use this stack's line-up, HSE06 edges for the channel, and dielectric-dependent PBE0 edges for the vibrating glass. The channel is two mirrored halves, whose backs are capped with hydrogen and face each other across a gap.", "check_against_measurements": {"summary": "Barriers for holes were compared with 18 photoemission values from three groups, mostly of simple oxides on GaN. A change of insulator within one group's values was 0.63 eV off, against 1.03 eV for predicting no change, but among the metal oxides alone it was hardly better than predicting no change. Barriers for electrons failed the same check (1.6 eV off, no better than no change), and oxynitrides, the interface's own dipole and the other properties are unchecked.", "properties": {"barrier for holes": {"bar": "missed, with an error in a change of 0.63 eV, where 0.5 was allowed and predicting no change gives 1.03", "least_change_taken_as_resolved": "0.65 eV"}}, "failed": {"barrier for electrons": "an error in a change of 1.63 eV, against a bar of 0.50 and 1.60 for predicting no change"}}, "known_limit": "Against 12 measured cases on GaN and SiC, ten of this method's conduction edges were within about 0.8 eV, as often high as low. MgO's was about 3 eV too low, and that of an oxide of Al and Ti 1.5 eV too high. So a change in the barrier for electrons between insulators was no better than predicting none.", "caveats": ["By our own rule, a cell is partly crystallised if its cations' strongest Bragg peak is over half a perfect crystal's. Glassy ones have 0.15 to 0.4 of it, and some lie between.", "The hybrid's gaps of these glasses can miss those of real films by about 2 eV either way. Silica's is 9.9 eV against a measured 8.9 (Afanas'ev and Stesmans, 2000), and MgO's barriers on GaN are 2.3 eV for holes and 0.1 for electrons, against a measured 1.2 and 2.8 (Supardan and colleagues, 2019)."], "against_photoemission": "This very pair wasn't compared. In the check's Al₂O₃ on 4H-SiC, the insulator's conduction edge over the channel's valence edge is 0.82 eV below one group's measured value, and the barrier for holes is 0.71 eV above one group's measured value. In the check's Al₂Hf₂O₇ on 4H-SiC, the insulator's conduction edge over the channel's valence edge is 0.24 eV below one group's measured value, and the barrier for holes is 1.01 eV above one group's measured value. In the check's SiO₂ on 4H-SiC, the insulator's conduction edge over the channel's valence edge is 0.13 eV above one group's measured value, and the barrier for holes is 0.88 eV above one group's measured value. This design may miss by another amount.", "quench_ps": 13.8, "partly_crystallised": false, "strongest_bragg_peak_of_the_cations": 0.163, "barriers_ev": {"electrons": 0.855, "holes": 4.562}, "r2scan_gap_at_one_k_point_ev": 1.599, "largest_force_left_ev_angstrom": 0.08, "structure_from_learned_potential": {"lattice_angstrom": [[9.228, 5.328, 0.0], [-9.228, 5.328, 0.0], [0.0, 0.0, 46.68]], "sites_fractional": [["Si", 0.9846, 0.4945, 0.5891], ["Si", 0.168, 0.8376, 0.5857], ["Si", 0.0051, 0.0041, 0.5866], ["Si", 0.1696, 0.3419, 0.5857], ["Si", 0.3321, 0.6687, 0.5875], ["Si", 0.3349, 0.1691, 0.5849], ["Si", 0.5051, 0.5037, 0.5866], ["Si", 0.6612, 0.8307, 0.5862], ["Si", 0.5053, 0.0015, 0.5886], ["Si", 0.6633, 0.3335, 0.5856], ["Si", 0.8341, 0.6815, 0.5879], ["Si", 0.8436, 0.1698, 0.5893], ["C", 0.1599, 0.6634, 0.5757], ["C", 0.3387, 0.0023, 0.5732], ["C", 0.1672, 0.172, 0.573], ["C", 0.3371, 0.5048, 0.5735], ["C", 0.4975, 0.8339, 0.5734], ["C", 0.4993, 0.3346, 0.5726], ["C", 0.6669, 0.6703, 0.5725], ["C", 0.8343, 0.9997, 0.5749], ["C", 0.6729, 0.1685, 0.5748], ["C", 0.8291, 0.5069, 0.5744], ["C", 0.0028, 0.8388, 0.5726], ["C", 0.9999, 0.3377, 0.5737], ["Si", 0.1648, 0.6653, 0.5339], ["Si", 0.3349, 0.0003, 0.533], ["Si", 0.1663, 0.1673, 0.5328], ["Si", 0.3343, 0.5011, 0.5331], ["Si", 0.4993, 0.8332, 0.5332], ["Si", 0.4998, 0.3335, 0.5326], ["Si", 0.6668, 0.6672, 0.5328], ["Si", 0.8336, 0.0, 0.5336], ["Si", 0.6681, 0.1665, 0.5338], ["Si", 0.833, 0.5019, 0.5336], ["Si", 0.0, 0.8342, 0.5328], ["Si", 0.9993, 0.3343, 0.5333], ["C", 0.1667, 0.5, 0.5198], ["C", 0.3333, 0.8333, 0.5198], ["C", 0.1667, 1.0, 0.5198], ["C", 0.3333, 0.3333, 0.5198], ["C", 0.5, 0.6667, 0.5198], ["C", 0.5, 0.1667, 0.5198], ["C", 0.6667, 0.5, 0.5198], ["C", 0.8333, 0.8333, 0.5198], ["C", 0.6667, 1.0, 0.5198], ["C", 0.8333, 0.3333, 0.5198], ["C", 0.0, 0.6667, 0.5198], ["C", 0.0, 0.1667, 0.5198], ["Si", 0.1667, 0.5, 0.4792], ["Si", 0.3333, 0.8333, 0.4792], ["Si", 0.1667, 1.0, 0.4792], ["Si", 0.3333, 0.3333, 0.4792], ["Si", 0.5, 0.6667, 0.4792], ["Si", 0.5, 0.1667, 0.4792], ["Si", 0.6667, 0.5, 0.4792], ["Si", 0.8333, 0.8333, 0.4792], ["Si", 0.6667, 1.0, 0.4792], ["Si", 0.8333, 0.3333, 0.4792], ["Si", 0.0, 0.6667, 0.4792], ["Si", 0.0, 0.1667, 0.4792], ["C", 0.1667, 0.6667, 0.4657], ["C", 0.3333, 0.0, 0.4657], ["C", 0.1667, 0.1667, 0.4657], ["C", 0.3333, 0.5, 0.4657], ["C", 0.5, 0.8333, 0.4657], ["C", 0.5, 0.3333, 0.4657], ["C", 0.6667, 0.6667, 0.4657], ["C", 0.8333, 0.0, 0.4657], ["C", 0.6667, 0.1667, 0.4657], ["C", 0.8333, 0.5, 0.4657], ["C", 0.0, 0.8333, 0.4657], ["C", 0.0, 0.3333, 0.4657], ["Si", 0.1667, 0.6667, 0.4252], ["Si", 0.3333, 0.0, 0.4252], ["Si", 0.1667, 0.1667, 0.4252], ["Si", 0.3333, 0.5, 0.4252], ["Si", 0.5, 0.8333, 0.4252], ["Si", 0.5, 0.3333, 0.4252], ["Si", 0.6667, 0.6667, 0.4252], ["Si", 0.8333, 0.0, 0.4252], ["Si", 0.6667, 0.1667, 0.4252], ["Si", 0.8333, 0.5, 0.4252], ["Si", 0.0, 0.8333, 0.4252], ["Si", 0.0, 0.3333, 0.4252], ["C", 1.0, 0.5, 0.4119], ["C", 0.1667, 0.8333, 0.4119], ["C", 0.0, 0.0, 0.4119], ["C", 0.1667, 0.3333, 0.4119], ["C", 0.3333, 0.6667, 0.4119], ["C", 0.3333, 0.1667, 0.4119], ["C", 0.5, 0.5, 0.4119], ["C", 0.6667, 0.8333, 0.4119], ["C", 0.5, 1.0, 0.4119], ["C", 0.6667, 0.3333, 0.4119], ["C", 0.8333, 0.6667, 0.4119], ["C", 0.8333, 0.1667, 0.4119], ["Si", 1.0, 0.5, 0.3713], ["Si", 0.1667, 0.8333, 0.3713], ["Si", 0.0, 0.0, 0.3713], ["Si", 0.1667, 0.3333, 0.3713], ["Si", 0.3333, 0.6667, 0.3713], ["Si", 0.3333, 0.1667, 0.3713], ["Si", 0.5, 0.5, 0.3713], ["Si", 0.6667, 0.8333, 0.3713], ["Si", 0.5, 1.0, 0.3713], ["Si", 0.6667, 0.3333, 0.3713], ["Si", 0.8333, 0.6667, 0.3713], ["Si", 0.8333, 0.1667, 0.3713], ["C", 0.1667, 0.6667, 0.3578], ["C", 0.3333, 0.0, 0.3578], ["C", 0.1667, 0.1667, 0.3578], ["C", 0.3333, 0.5, 0.3578], ["C", 0.5, 0.8333, 0.3578], ["C", 0.5, 0.3333, 0.3578], ["C", 0.6667, 0.6667, 0.3578], ["C", 0.8333, 0.0, 0.3578], ["C", 0.6667, 0.1667, 0.3578], ["C", 0.8333, 0.5, 0.3578], ["C", 0.0, 0.8333, 0.3578], ["C", 0.0, 0.3333, 0.3578], ["H", 0.1667, 0.6667, 0.3349], ["H", 0.3333, 0.0, 0.3349], ["H", 0.1667, 0.1667, 0.3349], ["H", 0.3333, 0.5, 0.3349], ["H", 0.5, 0.8333, 0.3349], ["H", 0.5, 0.3333, 0.3349], ["H", 0.6667, 0.6667, 0.3349], ["H", 0.8333, 0.0, 0.3349], ["H", 0.6667, 0.1667, 0.3349], ["H", 0.8333, 0.5, 0.3349], ["H", 0.0, 0.8333, 0.3349], ["H", 0.0, 0.3333, 0.3349], ["Si", 0.0005, 0.5055, 0.9972], ["Si", 0.1686, 0.8399, 0.9999], ["Si", 0.0064, 0.0164, 0.9976], ["Si", 0.1758, 0.3369, 0.0007], ["Si", 0.3372, 0.6679, 0.9988], ["Si", 0.339, 0.167, 0.9994], ["Si", 0.5015, 0.5085, 0.9996], ["Si", 0.6716, 0.841, 0.0007], ["Si", 0.4939, 0.9925, 0.001], ["Si", 0.6678, 0.3405, 0.0006], ["Si", 0.8349, 0.6726, 0.9998], ["Si", 0.822, 0.1683, 0.9978], ["C", 0.1684, 0.6699, 0.0116], ["C", 0.3324, 0.001, 0.0144], ["C", 0.1728, 0.1697, 0.0138], ["C", 0.3353, 0.5045, 0.0143], ["C", 0.5014, 0.8315, 0.0145], ["C", 0.4994, 0.339, 0.013], ["C", 0.6692, 0.6715, 0.0134], ["C", 0.8376, 0.0097, 0.0127], ["C", 0.6604, 0.1676, 0.0136], ["C", 0.8376, 0.5053, 0.0134], ["C", 0.002, 0.8428, 0.0122], ["C", 0.9998, 0.3357, 0.01], ["Si", 0.1668, 0.6669, 0.0531], ["Si", 0.3328, 0.0001, 0.0543], ["Si", 0.1678, 0.1665, 0.0539], ["Si", 0.334, 0.501, 0.0542], ["Si", 0.4999, 0.8324, 0.0542], ["Si", 0.4993, 0.3342, 0.0536], ["Si", 0.667, 0.6672, 0.0538], ["Si", 0.8346, 0.0022, 0.0534], ["Si", 0.6656, 0.1665, 0.0538], ["Si", 0.8348, 0.501, 0.0537], ["Si", 0.0005, 0.8358, 0.0533], ["Si", 0.9994, 0.3339, 0.0527], ["C", 0.1667, 0.5, 0.0673], ["C", 0.3333, 0.8333, 0.0673], ["C", 0.1667, 1.0, 0.0673], ["C", 0.3333, 0.3333, 0.0673], ["C", 0.5, 0.6667, 0.0673], ["C", 0.5, 0.1667, 0.0673], ["C", 0.6667, 0.5, 0.0673], ["C", 0.8333, 0.8333, 0.0673], ["C", 0.6667, 1.0, 0.0673], ["C", 0.8333, 0.3333, 0.0673], ["C", 0.0, 0.6667, 0.0673], ["C", 0.0, 0.1667, 0.0673], ["Si", 0.1667, 0.5, 0.1079], ["Si", 0.3333, 0.8333, 0.1079], ["Si", 0.1667, 1.0, 0.1079], ["Si", 0.3333, 0.3333, 0.1079], ["Si", 0.5, 0.6667, 0.1079], ["Si", 0.5, 0.1667, 0.1079], ["Si", 0.6667, 0.5, 0.1079], ["Si", 0.8333, 0.8333, 0.1079], ["Si", 0.6667, 1.0, 0.1079], ["Si", 0.8333, 0.3333, 0.1079], ["Si", 0.0, 0.6667, 0.1079], ["Si", 0.0, 0.1667, 0.1079], ["C", 0.1667, 0.6667, 0.1214], ["C", 0.3333, 0.0, 0.1214], ["C", 0.1667, 0.1667, 0.1214], ["C", 0.3333, 0.5, 0.1214], ["C", 0.5, 0.8333, 0.1214], ["C", 0.5, 0.3333, 0.1214], ["C", 0.6667, 0.6667, 0.1214], ["C", 0.8333, 0.0, 0.1214], ["C", 0.6667, 0.1667, 0.1214], ["C", 0.8333, 0.5, 0.1214], ["C", 0.0, 0.8333, 0.1214], ["C", 0.0, 0.3333, 0.1214], ["Si", 0.1667, 0.6667, 0.1618], ["Si", 0.3333, 0.0, 0.1618], ["Si", 0.1667, 0.1667, 0.1618], ["Si", 0.3333, 0.5, 0.1618], ["Si", 0.5, 0.8333, 0.1618], ["Si", 0.5, 0.3333, 0.1618], ["Si", 0.6667, 0.6667, 0.1618], ["Si", 0.8333, 0.0, 0.1618], ["Si", 0.6667, 0.1667, 0.1618], ["Si", 0.8333, 0.5, 0.1618], ["Si", 0.0, 0.8333, 0.1618], ["Si", 0.0, 0.3333, 0.1618], ["C", 1.0, 0.5, 0.1752], ["C", 0.1667, 0.8333, 0.1752], ["C", 0.0, 0.0, 0.1752], ["C", 0.1667, 0.3333, 0.1752], ["C", 0.3333, 0.6667, 0.1752], ["C", 0.3333, 0.1667, 0.1752], ["C", 0.5, 0.5, 0.1752], ["C", 0.6667, 0.8333, 0.1752], ["C", 0.5, 1.0, 0.1752], ["C", 0.6667, 0.3333, 0.1752], ["C", 0.8333, 0.6667, 0.1752], ["C", 0.8333, 0.1667, 0.1752], ["Si", 1.0, 0.5, 0.2158], ["Si", 0.1667, 0.8333, 0.2158], ["Si", 0.0, 0.0, 0.2158], ["Si", 0.1667, 0.3333, 0.2158], ["Si", 0.3333, 0.6667, 0.2158], ["Si", 0.3333, 0.1667, 0.2158], ["Si", 0.5, 0.5, 0.2158], ["Si", 0.6667, 0.8333, 0.2158], ["Si", 0.5, 1.0, 0.2158], ["Si", 0.6667, 0.3333, 0.2158], ["Si", 0.8333, 0.6667, 0.2158], ["Si", 0.8333, 0.1667, 0.2158], ["C", 0.1667, 0.6667, 0.2293], ["C", 0.3333, 0.0, 0.2293], ["C", 0.1667, 0.1667, 0.2293], ["C", 0.3333, 0.5, 0.2293], ["C", 0.5, 0.8333, 0.2293], ["C", 0.5, 0.3333, 0.2293], ["C", 0.6667, 0.6667, 0.2293], ["C", 0.8333, 0.0, 0.2293], ["C", 0.6667, 0.1667, 0.2293], ["C", 0.8333, 0.5, 0.2293], ["C", 0.0, 0.8333, 0.2293], ["C", 0.0, 0.3333, 0.2293], ["H", 0.1667, 0.6667, 0.2522], ["H", 0.3333, 0.0, 0.2522], ["H", 0.1667, 0.1667, 0.2522], ["H", 0.3333, 0.5, 0.2522], ["H", 0.5, 0.8333, 0.2522], ["H", 0.5, 0.3333, 0.2522], ["H", 0.6667, 0.6667, 0.2522], ["H", 0.8333, 0.0, 0.2522], ["H", 0.6667, 0.1667, 0.2522], ["H", 0.8333, 0.5, 0.2522], ["H", 0.0, 0.8333, 0.2522], ["H", 0.0, 0.3333, 0.2522], ["O", 0.8377, 0.7231, 0.6216], ["O", 0.7257, 0.2464, 0.6675], ["O", 0.3298, 0.4812, 0.9176], ["O", 0.132, 0.4357, 0.7216], ["O", 0.7825, 0.1656, 0.9641], ["O", 0.3792, 0.3626, 0.8702], ["Al", 0.7888, 0.824, 0.646], ["O", 0.837, 0.8881, 0.9218], ["O", 0.0946, 0.5753, 0.9055], ["O", 0.2096, 0.3351, 0.9669], ["Al", 0.4713, 0.3858, 0.8395], ["O", 0.9086, 0.7637, 0.8269], ["Si", 0.1842, 0.9826, 0.7888], ["O", 0.1987, 0.1458, 0.7761], ["O", 0.4448, 0.9058, 0.7331], ["Al", 0.8383, 0.6508, 0.6869], ["Al", 0.0326, 0.2375, 0.6479], ["O", 0.8812, 0.1769, 0.6236], ["Al", 0.9972, 0.6943, 0.9489], ["Si", 0.597, 0.0437, 0.7496], ["Si", 0.0596, 0.8583, 0.8466], ["O", 0.6969, 0.6772, 0.6714], ["O", 0.7431, 0.7246, 0.8717], ["O", 0.8927, 0.402, 0.7074], ["O", 0.2763, 0.425, 0.764], ["O", 0.0236, 0.7285, 0.6825], ["O", 0.1708, 0.3598, 0.6209], ["O", 0.6925, 0.1276, 0.7212], ["O", 0.0218, 0.8823, 0.7733], ["Al", 0.5793, 0.9077, 0.6472], ["O", 0.5341, 0.1306, 0.9294], ["O", 0.0004, 0.5267, 0.9606], ["O", 0.3195, 0.1548, 0.6197], ["O", 0.504, 0.3732, 0.917], ["O", 0.3392, 0.6473, 0.9637], ["O", 0.9013, 0.9882, 0.7347], ["Si", 0.6896, 0.8748, 0.9323], ["Al", 0.8517, 0.0069, 0.6967], ["Al", 0.2465, 0.8605, 0.7423], ["O", 0.3971, 0.6412, 0.7244], ["O", 0.3592, 0.151, 0.9641], ["O", 0.214, 0.0026, 0.6667], ["Al", 0.3546, 0.9708, 0.9424], ["O", 0.7105, 0.8533, 0.8224], ["Si", 0.3563, 0.3538, 0.9045], ["O", 0.6578, 0.8524, 0.7151], ["O", 0.6485, 0.9638, 0.7719], ["O", 0.8028, 0.3135, 0.9175], ["Al", 0.6042, 0.1813, 0.8096], ["Si", 0.0947, 0.8985, 0.6897], ["O", 0.7528, 0.9578, 0.6637], ["Al", 0.9967, 0.038, 0.7666], ["Si", 0.7257, 0.2742, 0.702], ["Si", 0.7493, 0.7368, 0.8382], ["O", 0.6849, 0.7175, 0.7695], ["O", 0.1799, 0.968, 0.8226], ["Al", 0.8927, 0.8243, 0.8952], ["O", 0.5999, 0.1808, 0.7697], ["Al", 0.6458, 0.5623, 0.7866], ["O", 0.6494, 0.8221, 0.6216], ["O", 0.1756, 0.2282, 0.6663], ["Al", 0.6303, 0.3533, 0.7542], ["Si", 0.3245, 0.3272, 0.7818], ["O", 0.1177, 0.759, 0.8618], ["Al", 0.7544, 0.7981, 0.7376], ["Si", 0.3312, 0.3409, 0.6793], ["Si", 0.4874, 0.7985, 0.7096], ["Si", 0.7042, 0.159, 0.9326], ["Si", 0.2903, 0.4693, 0.7304], ["O", 0.4614, 0.8281, 0.6775], ["O", 0.6835, 0.0112, 0.9187], ["O", 0.0251, 0.9412, 0.8706], ["O", 0.7749, 0.516, 0.7708], ["O", 0.8477, 0.6803, 0.9653], ["O", 0.1683, 0.863, 0.6202], ["O", 0.5012, 0.5276, 0.9647], ["O", 0.0879, 0.4305, 0.6648], ["O", 0.6812, 0.8598, 0.9668], ["O", 0.6931, 0.0946, 0.8197], ["Al", 0.2578, 0.5174, 0.6446], ["O", 0.4592, 0.9475, 0.968], ["O", 0.2734, 0.8684, 0.911], ["O", 0.9495, 0.9186, 0.6833], ["O", 0.6682, 0.3566, 0.9665], ["O", 0.3285, 0.3584, 0.7146], ["O", 0.1813, 0.9441, 0.7196], ["O", 0.3296, 0.6664, 0.6225], ["O", 0.6259, 0.5723, 0.8241], ["O", 0.3381, 0.3592, 0.8144], ["O", 0.5229, 0.508, 0.6206], ["O", 0.9876, 0.7379, 0.912], ["Si", 0.0183, 0.3702, 0.6963], ["O", 0.0206, 0.2758, 0.9289], ["Al", 0.5225, 0.2787, 0.9438], ["O", 0.5488, 0.2848, 0.8253], ["Si", 0.1856, 0.0118, 0.6337], ["O", 0.0278, 0.0616, 0.9629], ["O", 0.8326, 0.6917, 0.7251], ["O", 0.6309, 0.3321, 0.7181], ["O", 0.4974, 0.3873, 0.7703], ["O", 0.9087, 0.0767, 0.7925], ["Si", 0.4276, 0.5945, 0.9424], ["Al", 0.5837, 0.5016, 0.6546], ["Al", 0.9354, 0.6801, 0.7551], ["O", 0.0326, 0.0139, 0.623], ["O", 0.4712, 0.3331, 0.6705], ["O", 0.2159, 0.2038, 0.9176], ["O", 0.5448, 0.7269, 0.923], ["O", 0.7625, 0.4972, 0.6631], ["O", 0.9327, 0.4596, 0.624], ["Al", 0.9867, 0.4176, 0.926], ["O", 0.3775, 0.5068, 0.668], ["O", 0.1656, 0.8409, 0.9637], ["Si", 0.7425, 0.9928, 0.8031], ["O", 0.9443, 0.1971, 0.6886], ["Si", 0.1124, 0.2115, 0.9428], ["Si", 0.1326, 0.736, 0.8966], ["Si", 0.7815, 0.3811, 0.6435], ["O", 0.1, 0.6931, 0.7506], ["O", 0.3097, 0.9682, 0.7737], ["O", 0.6523, 0.325, 0.6205], ["O", 0.5204, 0.9925, 0.6231]]}, "structure_after_r2scan": {"lattice_angstrom": [[9.228, 5.328, 0.0], [-9.228, 5.328, 0.0], [0.0, 0.0, 46.68]], "sites_fractional": [["Si", 0.9876, 0.4895, 0.5884], ["Si", 0.1671, 0.8347, 0.5861], ["Si", 0.0048, 0.0015, 0.5868], ["Si", 0.1694, 0.3368, 0.5858], ["Si", 0.3292, 0.6624, 0.5883], ["Si", 0.3353, 0.1647, 0.5853], ["Si", 0.5061, 0.4996, 0.5871], ["Si", 0.6579, 0.8251, 0.5855], ["Si", 0.5035, 0.9957, 0.5894], ["Si", 0.665, 0.3317, 0.5865], ["Si", 0.834, 0.6762, 0.5871], ["Si", 0.8426, 0.1643, 0.5893], ["C", 0.16, 0.6612, 0.5759], ["C", 0.3382, 0.9984, 0.5735], ["C", 0.1678, 0.1682, 0.5732], ["C", 0.3373, 0.5007, 0.5741], ["C", 0.4948, 0.8294, 0.5735], ["C", 0.5002, 0.3307, 0.5732], ["C", 0.6663, 0.6661, 0.5722], ["C", 0.8326, 0.9948, 0.5751], ["C", 0.6718, 0.1657, 0.576], ["C", 0.8303, 0.5026, 0.5746], ["C", 0.0025, 0.8362, 0.5729], ["C", 0.0003, 0.3324, 0.5734], ["Si", 0.165, 0.6651, 0.5339], ["Si", 0.335, 0.9995, 0.5332], ["Si", 0.1665, 0.1668, 0.5328], ["Si", 0.3345, 0.5006, 0.5333], ["Si", 0.4983, 0.8323, 0.5332], ["Si", 0.5001, 0.3328, 0.5329], ["Si", 0.6664, 0.6664, 0.5326], ["Si", 0.8335, 0.9991, 0.5335], ["Si", 0.6677, 0.1662, 0.5341], ["Si", 0.833, 0.5009, 0.5335], ["Si", 0.0001, 0.834, 0.5328], ["Si", 0.9996, 0.3333, 0.5332], ["C", 0.1667, 0.5, 0.5198], ["C", 0.3333, 0.8333, 0.5198], ["C", 0.1667, 1.0, 0.5198], ["C", 0.3333, 0.3333, 0.5198], ["C", 0.5, 0.6667, 0.5198], ["C", 0.5, 0.1667, 0.5198], ["C", 0.6667, 0.5, 0.5198], ["C", 0.8333, 0.8333, 0.5198], ["C", 0.6667, 1.0, 0.5198], ["C", 0.8333, 0.3333, 0.5198], ["C", 0.0, 0.6667, 0.5198], ["C", 0.0, 0.1667, 0.5198], ["Si", 0.1667, 0.5, 0.4792], ["Si", 0.3333, 0.8333, 0.4792], ["Si", 0.1667, 1.0, 0.4792], ["Si", 0.3333, 0.3333, 0.4792], ["Si", 0.5, 0.6667, 0.4792], ["Si", 0.5, 0.1667, 0.4792], ["Si", 0.6667, 0.5, 0.4792], ["Si", 0.8333, 0.8333, 0.4792], ["Si", 0.6667, 1.0, 0.4792], ["Si", 0.8333, 0.3333, 0.4792], ["Si", 0.0, 0.6667, 0.4792], ["Si", 0.0, 0.1667, 0.4792], ["C", 0.1667, 0.6667, 0.4657], ["C", 0.3333, 0.0, 0.4657], ["C", 0.1667, 0.1667, 0.4657], ["C", 0.3333, 0.5, 0.4657], ["C", 0.5, 0.8333, 0.4657], ["C", 0.5, 0.3333, 0.4657], ["C", 0.6667, 0.6667, 0.4657], ["C", 0.8333, 0.0, 0.4657], ["C", 0.6667, 0.1667, 0.4657], ["C", 0.8333, 0.5, 0.4657], ["C", 0.0, 0.8333, 0.4657], ["C", 0.0, 0.3333, 0.4657], ["Si", 0.1667, 0.6667, 0.4252], ["Si", 0.3333, 0.0, 0.4252], ["Si", 0.1667, 0.1667, 0.4252], ["Si", 0.3333, 0.5, 0.4252], ["Si", 0.5, 0.8333, 0.4252], ["Si", 0.5, 0.3333, 0.4252], ["Si", 0.6667, 0.6667, 0.4252], ["Si", 0.8333, 0.0, 0.4252], ["Si", 0.6667, 0.1667, 0.4252], ["Si", 0.8333, 0.5, 0.4252], ["Si", 0.0, 0.8333, 0.4252], ["Si", 0.0, 0.3333, 0.4252], ["C", 1.0, 0.5, 0.4119], ["C", 0.1667, 0.8333, 0.4119], ["C", 0.0, 0.0, 0.4119], ["C", 0.1667, 0.3333, 0.4119], ["C", 0.3333, 0.6667, 0.4119], ["C", 0.3333, 0.1667, 0.4119], ["C", 0.5, 0.5, 0.4119], ["C", 0.6667, 0.8333, 0.4119], ["C", 0.5, 1.0, 0.4119], ["C", 0.6667, 0.3333, 0.4119], ["C", 0.8333, 0.6667, 0.4119], ["C", 0.8333, 0.1667, 0.4119], ["Si", 1.0, 0.5, 0.3713], ["Si", 0.1667, 0.8333, 0.3713], ["Si", 0.0, 0.0, 0.3713], ["Si", 0.1667, 0.3333, 0.3713], ["Si", 0.3333, 0.6667, 0.3713], ["Si", 0.3333, 0.1667, 0.3713], ["Si", 0.5, 0.5, 0.3713], ["Si", 0.6667, 0.8333, 0.3713], ["Si", 0.5, 1.0, 0.3713], ["Si", 0.6667, 0.3333, 0.3713], ["Si", 0.8333, 0.6667, 0.3713], ["Si", 0.8333, 0.1667, 0.3713], ["C", 0.1667, 0.6667, 0.3578], ["C", 0.3333, 0.0, 0.3578], ["C", 0.1667, 0.1667, 0.3578], ["C", 0.3333, 0.5, 0.3578], ["C", 0.5, 0.8333, 0.3578], ["C", 0.5, 0.3333, 0.3578], ["C", 0.6667, 0.6667, 0.3578], ["C", 0.8333, 0.0, 0.3578], ["C", 0.6667, 0.1667, 0.3578], ["C", 0.8333, 0.5, 0.3578], ["C", 0.0, 0.8333, 0.3578], ["C", 0.0, 0.3333, 0.3578], ["H", 0.1667, 0.6667, 0.3349], ["H", 0.3333, 0.0, 0.3349], ["H", 0.1667, 0.1667, 0.3349], ["H", 0.3333, 0.5, 0.3349], ["H", 0.5, 0.8333, 0.3349], ["H", 0.5, 0.3333, 0.3349], ["H", 0.6667, 0.6667, 0.3349], ["H", 0.8333, 0.0, 0.3349], ["H", 0.6667, 0.1667, 0.3349], ["H", 0.8333, 0.5, 0.3349], ["H", 0.0, 0.8333, 0.3349], ["H", 0.0, 0.3333, 0.3349], ["Si", 0.9988, 0.5012, 0.9978], ["Si", 0.1668, 0.8364, 0.0003], ["Si", 0.0038, 0.0116, 0.9982], ["Si", 0.173, 0.333, 0.0008], ["Si", 0.3352, 0.6641, 0.9989], ["Si", 0.3372, 0.1636, 0.9998], ["Si", 0.4994, 0.5046, 0.9999], ["Si", 0.6701, 0.8374, 0.0008], ["Si", 0.4924, 0.9893, 0.0012], ["Si", 0.666, 0.3369, 0.0008], ["Si", 0.8331, 0.669, 0.0001], ["Si", 0.8203, 0.1649, 0.9983], ["C", 0.1671, 0.667, 0.0116], ["C", 0.331, 0.9979, 0.0145], ["C", 0.1709, 0.1666, 0.0138], ["C", 0.3331, 0.5008, 0.0143], ["C", 0.5004, 0.8286, 0.0143], ["C", 0.4982, 0.336, 0.0131], ["C", 0.6676, 0.6684, 0.0133], ["C", 0.8355, 0.0061, 0.0127], ["C", 0.6591, 0.1648, 0.0137], ["C", 0.8358, 0.5019, 0.0135], ["C", 0.0004, 0.8395, 0.0124], ["C", 0.9983, 0.3324, 0.0102], ["Si", 0.1667, 0.6664, 0.0532], ["Si", 0.3325, 0.9996, 0.0543], ["Si", 0.1676, 0.166, 0.0539], ["Si", 0.3337, 0.5004, 0.0541], ["Si", 0.4999, 0.8318, 0.0541], ["Si", 0.499, 0.3337, 0.0537], ["Si", 0.6667, 0.6667, 0.0538], ["Si", 0.8341, 0.0016, 0.0534], ["Si", 0.6651, 0.1659, 0.0538], ["Si", 0.8342, 0.5003, 0.0537], ["Si", 0.0002, 0.8353, 0.0533], ["Si", 0.9991, 0.3332, 0.0528], ["C", 0.1667, 0.5, 0.0673], ["C", 0.3333, 0.8333, 0.0673], ["C", 0.1667, 1.0, 0.0673], ["C", 0.3333, 0.3333, 0.0673], ["C", 0.5, 0.6667, 0.0673], ["C", 0.5, 0.1667, 0.0673], ["C", 0.6667, 0.5, 0.0673], ["C", 0.8333, 0.8333, 0.0673], ["C", 0.6667, 1.0, 0.0673], ["C", 0.8333, 0.3333, 0.0673], ["C", 0.0, 0.6667, 0.0673], ["C", 0.0, 0.1667, 0.0673], ["Si", 0.1667, 0.5, 0.1079], ["Si", 0.3333, 0.8333, 0.1079], ["Si", 0.1667, 1.0, 0.1079], ["Si", 0.3333, 0.3333, 0.1079], ["Si", 0.5, 0.6667, 0.1079], ["Si", 0.5, 0.1667, 0.1079], ["Si", 0.6667, 0.5, 0.1079], ["Si", 0.8333, 0.8333, 0.1079], ["Si", 0.6667, 1.0, 0.1079], ["Si", 0.8333, 0.3333, 0.1079], ["Si", 0.0, 0.6667, 0.1079], ["Si", 0.0, 0.1667, 0.1079], ["C", 0.1667, 0.6667, 0.1214], ["C", 0.3333, 0.0, 0.1214], ["C", 0.1667, 0.1667, 0.1214], ["C", 0.3333, 0.5, 0.1214], ["C", 0.5, 0.8333, 0.1214], ["C", 0.5, 0.3333, 0.1214], ["C", 0.6667, 0.6667, 0.1214], ["C", 0.8333, 0.0, 0.1214], ["C", 0.6667, 0.1667, 0.1214], ["C", 0.8333, 0.5, 0.1214], ["C", 0.0, 0.8333, 0.1214], ["C", 0.0, 0.3333, 0.1214], ["Si", 0.1667, 0.6667, 0.1618], ["Si", 0.3333, 0.0, 0.1618], ["Si", 0.1667, 0.1667, 0.1618], ["Si", 0.3333, 0.5, 0.1618], ["Si", 0.5, 0.8333, 0.1618], ["Si", 0.5, 0.3333, 0.1618], ["Si", 0.6667, 0.6667, 0.1618], ["Si", 0.8333, 0.0, 0.1618], ["Si", 0.6667, 0.1667, 0.1618], ["Si", 0.8333, 0.5, 0.1618], ["Si", 0.0, 0.8333, 0.1618], ["Si", 0.0, 0.3333, 0.1618], ["C", 1.0, 0.5, 0.1752], ["C", 0.1667, 0.8333, 0.1752], ["C", 0.0, 0.0, 0.1752], ["C", 0.1667, 0.3333, 0.1752], ["C", 0.3333, 0.6667, 0.1752], ["C", 0.3333, 0.1667, 0.1752], ["C", 0.5, 0.5, 0.1752], ["C", 0.6667, 0.8333, 0.1752], ["C", 0.5, 1.0, 0.1752], ["C", 0.6667, 0.3333, 0.1752], ["C", 0.8333, 0.6667, 0.1752], ["C", 0.8333, 0.1667, 0.1752], ["Si", 1.0, 0.5, 0.2158], ["Si", 0.1667, 0.8333, 0.2158], ["Si", 0.0, 0.0, 0.2158], ["Si", 0.1667, 0.3333, 0.2158], ["Si", 0.3333, 0.6667, 0.2158], ["Si", 0.3333, 0.1667, 0.2158], ["Si", 0.5, 0.5, 0.2158], ["Si", 0.6667, 0.8333, 0.2158], ["Si", 0.5, 1.0, 0.2158], ["Si", 0.6667, 0.3333, 0.2158], ["Si", 0.8333, 0.6667, 0.2158], ["Si", 0.8333, 0.1667, 0.2158], ["C", 0.1667, 0.6667, 0.2293], ["C", 0.3333, 0.0, 0.2293], ["C", 0.1667, 0.1667, 0.2293], ["C", 0.3333, 0.5, 0.2293], ["C", 0.5, 0.8333, 0.2293], ["C", 0.5, 0.3333, 0.2293], ["C", 0.6667, 0.6667, 0.2293], ["C", 0.8333, 0.0, 0.2293], ["C", 0.6667, 0.1667, 0.2293], ["C", 0.8333, 0.5, 0.2293], ["C", 0.0, 0.8333, 0.2293], ["C", 0.0, 0.3333, 0.2293], ["H", 0.1667, 0.6667, 0.2522], ["H", 0.3333, 0.0, 0.2522], ["H", 0.1667, 0.1667, 0.2522], ["H", 0.3333, 0.5, 0.2522], ["H", 0.5, 0.8333, 0.2522], ["H", 0.5, 0.3333, 0.2522], ["H", 0.6667, 0.6667, 0.2522], ["H", 0.8333, 0.0, 0.2522], ["H", 0.6667, 0.1667, 0.2522], ["H", 0.8333, 0.5, 0.2522], ["H", 0.0, 0.8333, 0.2522], ["H", 0.0, 0.3333, 0.2522], ["O", 0.8362, 0.7126, 0.6211], ["O", 0.7247, 0.2135, 0.6663], ["O", 0.328, 0.4704, 0.9172], ["O", 0.1035, 0.3327, 0.7234], ["O", 0.7808, 0.1605, 0.9643], ["O", 0.3713, 0.3372, 0.8701], ["Al", 0.7429, 0.7682, 0.6444], ["O", 0.8252, 0.8681, 0.9201], ["O", 0.094, 0.5639, 0.906], ["O", 0.2031, 0.3284, 0.9668], ["Al", 0.4551, 0.3367, 0.8394], ["O", 0.8924, 0.7163, 0.8268], ["Si", 0.164, 0.9432, 0.7875], ["O", 0.1793, 0.105, 0.7738], ["O", 0.4268, 0.8614, 0.7335], ["Al", 0.8521, 0.6363, 0.6855], ["Al", 0.0362, 0.1926, 0.6446], ["O", 0.8775, 0.1636, 0.6237], ["Al", 0.9952, 0.6872, 0.9494], ["Si", 0.5837, 0.9933, 0.7485], ["Si", 0.0415, 0.8253, 0.8458], ["O", 0.6948, 0.6315, 0.6697], ["O", 0.7268, 0.6781, 0.8716], ["O", 0.8819, 0.3406, 0.7098], ["O", 0.2792, 0.3949, 0.7642], ["O", 0.0386, 0.7052, 0.6826], ["O", 0.1661, 0.3446, 0.6213], ["O", 0.6779, 0.0716, 0.7194], ["O", 0.004, 0.8417, 0.7714], ["Al", 0.5621, 0.8825, 0.6478], ["O", 0.5311, 0.1224, 0.9294], ["O", 0.9976, 0.5197, 0.9609], ["O", 0.3252, 0.1511, 0.6203], ["O", 0.5016, 0.3641, 0.917], ["O", 0.3341, 0.6391, 0.9638], ["O", 0.8689, 0.9398, 0.7328], ["Si", 0.6842, 0.864, 0.9322], ["Al", 0.8555, 0.97, 0.6944], ["Al", 0.2338, 0.818, 0.743], ["O", 0.3284, 0.5946, 0.7226], ["O", 0.3576, 0.1457, 0.9644], ["O", 0.2212, 0.9903, 0.6676], ["Al", 0.3491, 0.9634, 0.943], ["O", 0.6911, 0.8002, 0.8218], ["Si", 0.3526, 0.3409, 0.9045], ["O", 0.6075, 0.765, 0.716], ["O", 0.6295, 0.9086, 0.7707], ["O", 0.7998, 0.3054, 0.9176], ["Al", 0.5795, 0.1247, 0.8092], ["Si", 0.1052, 0.8743, 0.6897], ["O", 0.7299, 0.905, 0.6656], ["Al", 0.9728, 0.9918, 0.7643], ["Si", 0.7158, 0.2248, 0.7014], ["Si", 0.7319, 0.6866, 0.8379], ["O", 0.6821, 0.6683, 0.7692], ["O", 0.1559, 0.9352, 0.8213], ["Al", 0.8743, 0.7926, 0.8946], ["O", 0.5856, 0.1291, 0.7686], ["Al", 0.6341, 0.5104, 0.7863], ["O", 0.631, 0.8025, 0.6207], ["O", 0.1877, 0.2161, 0.6661], ["Al", 0.6145, 0.3013, 0.753], ["Si", 0.3117, 0.2826, 0.781], ["O", 0.1137, 0.7417, 0.8621], ["Al", 0.7293, 0.7434, 0.7361], ["Si", 0.3446, 0.3389, 0.6779], ["Si", 0.453, 0.7462, 0.7089], ["Si", 0.7014, 0.1512, 0.9329], ["Si", 0.2735, 0.4262, 0.7304], ["O", 0.4443, 0.8017, 0.6777], ["O", 0.6827, 0.0039, 0.9192], ["O", 0.999, 0.9071, 0.8686], ["O", 0.7602, 0.4644, 0.7691], ["O", 0.8467, 0.6749, 0.9657], ["O", 0.1637, 0.8619, 0.6205], ["O", 0.4967, 0.5206, 0.9648], ["O", 0.081, 0.414, 0.6678], ["O", 0.6814, 0.8532, 0.9666], ["O", 0.6665, 0.0362, 0.8188], ["Al", 0.2416, 0.4997, 0.6459], ["O", 0.4557, 0.942, 0.9682], ["O", 0.2683, 0.8585, 0.9116], ["O", 0.9533, 0.8822, 0.6843], ["O", 0.6651, 0.3492, 0.9666], ["O", 0.3521, 0.3529, 0.7136], ["O", 0.1849, 0.9158, 0.7203], ["O", 0.3171, 0.6499, 0.6233], ["O", 0.6115, 0.5208, 0.8236], ["O", 0.3212, 0.3037, 0.8139], ["O", 0.5335, 0.5023, 0.6209], ["O", 0.9826, 0.7231, 0.9121], ["Si", 0.0087, 0.3184, 0.6959], ["O", 0.0167, 0.2651, 0.9282], ["Al", 0.52, 0.2706, 0.9441], ["O", 0.5285, 0.2307, 0.8253], ["Si", 0.1913, 0.0122, 0.6352], ["O", 0.0234, 0.0535, 0.9631], ["O", 0.8239, 0.6524, 0.7235], ["O", 0.6155, 0.2757, 0.7171], ["O", 0.484, 0.3351, 0.7701], ["O", 0.8875, 0.0249, 0.7916], ["Si", 0.4211, 0.5845, 0.9425], ["Al", 0.6114, 0.4587, 0.6496], ["Al", 0.9169, 0.6341, 0.7541], ["O", 0.0408, 0.0258, 0.6245], ["O", 0.4777, 0.3198, 0.6689], ["O", 0.2131, 0.193, 0.9183], ["O", 0.5362, 0.719, 0.9232], ["O", 0.7875, 0.4711, 0.6655], ["O", 0.9426, 0.4457, 0.6233], ["Al", 0.9833, 0.4078, 0.9267], ["O", 0.3678, 0.4961, 0.6682], ["O", 0.1628, 0.8361, 0.9639], ["Si", 0.7213, 0.9387, 0.8023], ["O", 0.9397, 0.1525, 0.6829], ["Si", 0.108, 0.2023, 0.943], ["Si", 0.1292, 0.7234, 0.8971], ["Si", 0.7997, 0.3582, 0.6442], ["O", 0.0837, 0.652, 0.7503], ["O", 0.2914, 0.9243, 0.7748], ["O", 0.6643, 0.3352, 0.6228], ["O", 0.5164, 0.9808, 0.624]]}, "definitions": "The barrier for holes is the channel's valence edge less the insulator's, and that for electrons is the insulator's conduction edge less the channel's. By our own rule, the glass's valence edge passes over one filled level for every 20 anions, which in oxides usually puts it 0.2 to 0.7 eV under the highest, and with nitrogen can put it further. Its conduction edge passes over up to as many empty levels that are spread over fewer than ten atoms.", "run_times": ["r²SCAN and HSE06 on the channel's crystal (8 atoms): 8 s on 16 vCPUs (Intel Xeon).", "melt, quench and vibrations of the glass with PET-MAD, 6 runs (121 atoms): 1,973 to 2,787 s each on 4 vCPUs (AMD EPYC).", "r²SCAN relaxation of the glass in the DFT code, 6 runs (121 atoms): 88 to 274 s each on 16 vCPUs (AMD EPYC).", "levels of the glass in the DFT code, once with HSE06 and twice with dielectric-dependent PBE0, 6 runs (121 atoms): 221 to 248 s each on 16 vCPUs (AMD EPYC).", "melt and quench of the insulator on the channel with PET-MAD, 10 runs (290 atoms): 1,175 to 1,760 s each on 16 vCPUs (AMD EPYC).", "r²SCAN relaxation of the stack in the DFT code, 10 runs (386 atoms): 161 to 604 s each on 16 vCPUs (AMD EPYC, Intel Xeon)."]}